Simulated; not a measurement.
{"formula": "C10H10Cl4N6Zn", "space_group": "Cmc2_1", "property": "effective masses", "method": {"name": "r²SCAN+rVV10 without spin–orbit coupling or phonons, as the bare bands' conductivity masses, averaged over each edge's carriers at 300 K", "program": "The DFT code and BoltzTraP2 26.3.1"}, "notes": ["A carrier's mass is the harmonic mean over directions.", "The distance to the next band is the least at one k-point, among the states within 0.1 eV of the edge.", "A density-of-states mass gives the effective density of states at 300 K, and can lie under the conductivity mass where a band isn't parabolic.", "Values are capped at 50 mₑ. A heavier mass is only rough, and the interpolation's noise can make it far too light.", "Coordinates of k are in the reciprocal axes of the conventional cell.", "The remaining notes are on the crystal's structure and ground state.", "In a crystal of molecules, the gap in r²SCAN+rVV10 was typically 35 to 45% narrower than by G₀W₀ in our tests."], "values": {"electron_mass_mₑ": "over 50", "electron_masses_by_direction_mₑ": {"along a": 33, "along b": "over 50", "along c": "over 50"}, "electron_density_of_states_mass_mₑ": 16, "effective_density_of_conduction_states_at_300_K_per_cm3": 1.6e+21, "conduction_bottom_at": "Γ", "distance_to_the_next_conduction_band_eV": 0.0, "hole_mass_mₑ": 11, "hole_masses_by_direction_mₑ": {"along b": 7.6, "along c": 8.1, "along a": "over 50"}, "hole_density_of_states_mass_mₑ": 12, "effective_density_of_valence_states_at_300_K_per_cm3": 9.8e+20, "valence_top_at": "zone-boundary point k = (0.5, 0.5, 0)", "distance_to_the_next_valence_band_eV": 0.0}, "structure": {"cell": {"a": 13.953, "b": 11.367, "c": 9.959}, "sites": [["Zn", "4a", 0, 0.2319, 0.0016], ["C", "4a", 0, 0.2574, 0.4416], ["C", "4a", 0, 0.4733, 0.3342], ["C", "8b", 0.0833, 0.4119, 0.3623], ["C", "8b", 0.19, 0.4362, 0.7594], ["C", "8b", 0.2148, 0.0679, 0.2332], ["C", "8b", 0.2433, 0.0984, 0.8419], ["N", "8b", 0.0851, 0.3054, 0.4162], ["N", "8b", 0.1734, 0.4597, 0.3279], ["N", "8b", 0.1758, 0.0334, 0.7856], ["H", "4a", 0, 0.1701, 0.4856], ["H", "4a", 0, 0.4394, 0.7915], ["H", "8b", 0.1061, 0.0599, 0.7764], ["H", "8b", 0.1342, 0.3738, 0.7371], ["H", "8b", 0.1723, 0.1334, 0.1826], ["H", "8b", 0.2339, 0.1826, 0.8903], ["Cl", "4a", 0, 0.0447, 0.076], ["Cl", "4a", 0, 0.2158, 0.7687], ["Cl", "8b", 0.1372, 0.3235, 0.0533]], "relaxed_in": "r²SCAN+rVV10", "starting_structure": "a measured one from the Crystallography Open Database"}, "ground_state": {"method": "r²SCAN+rVV10", "program": "dft", "energy_above_hull_meV_per_atom": 205, "magnetic_order": "none"}, "notes_on_the_results": {"notes": ["Electrons, whose edge lies at Γ: 32.8 mₑ along a, 51 along b and 280 along c, with a harmonic mean of 56. Their density-of-states mass, with all bands and valleys, is 16.0 mₑ. At the edge's own wavevector, the next band lies 0.03 eV higher. Among the states within 0.1 eV of the edge, that vertical distance falls to zero.", "Holes, whose edge lies at the zone-boundary point k = (0.5, 0.5, 0): 7.64 mₑ along b, 8.05 along c and 62 along a, with a harmonic mean of 11.1. Their density-of-states mass, with all bands and valleys, is 11.5 mₑ. At the edge's own wavevector, the next band lies 0.08 eV lower. Among the states within 0.1 eV of the edge, that vertical distance falls to zero."], "on_the_method": {"known_error": "We have no test on crystals of molecules or on bands as narrow as its electrons' and holes', whose masses depend strongly on the functional, and whose real carriers often hop as small polarons."}}, "run_times": {"this_property": ["r²SCAN+rVV10 single point with band energies, 5 runs (62 atoms, 16 k-points): from 31 s (bands at 18 k-points) to 6.4 min (bands at 320 k-points) on 16 vCPUs (Intel Xeon), summing to 18 min.", "BoltzTraP2, band interpolation and Boltzmann transport (62 atoms, 14 bands, 173 irreducible k-points): 4 s on 4 vCPUs (AMD EPYC).", "Together these used 4.7 vCPU-hours."]}}